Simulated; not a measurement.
{"formula": "SmCuSn", "space_group": "P6_3mc", "property": "phonon-limited electrical resistivity", "method": {"name": "Harmonic phonons and their coupling to the electrons by linear response in r²SCAN, without spin–orbit coupling, and then the Boltzmann equation, whose result our own script scales to the converged plasma energy", "program": "our DFT code", "known_error": "In our tests it gave 0.35 to 1.6 times the measured resistivities of 37 compounds, and typically 0.85 times, but no crystal in those tests has 4f moments."}, "notes": ["The mesh of phonons stands for a supercell 14 Å wide. The electrons' smearing of 0.4 eV, with which the phonons were calculated, can hide a weak charge-density wave. For the sums over the Fermi surface, the phonons and their coupling were interpolated onto a much denser mesh.", "The resistivity that is given without an axis is the inverse of the conductivity's mean over directions, the mean free path is a mean too, and the plasma energy a root mean square.", "The 4f moments of Sm, which would scatter the carriers too, are left out.", "In our tests on 20 superconductors, λ in r²SCAN was typically 1.5 times the value inferred from experiment.", "The remaining notes are on the crystal's structure and ground state.", "Sm is calculated as trivalent, with its 4f electrons held in the core, so their moment and levels are left out. Its PAW file is pslibrary's, regenerated with an added f projector that was set by agreement with VASP.", "The ground state's values with spin–orbit coupling are our DFT code's without it, plus the changes that VASP finds in r²SCAN, since our DFT code can't add it with our PAW files that hold 4f electrons in the core."], "caution": "Some of these results are doubtful; see the notes after them.", "structure": {"cell": {"a": 4.553, "c": 7.491}, "sites": [["Sm", "2a", 0, 0, 0], ["Cu", "2b", "1/3", "2/3", 0.1835], ["Sn", "2b", "1/3", "2/3", 0.7686]], "relaxed_in": "r²SCAN", "starting_structure": "a calculated one from the Materials Project"}, "values": {"resistivity_300K_microohm_cm": 33, "resistivity_by_axis_300K_microohm_cm": {"a": 26, "c": 80}, "resistivity_rise_300K_percent_per_K": 0.35, "resistivity_77K_microohm_cm": 6.1, "resistivity_of_8nm_wire_along_best_of_three_axes_300K_microohm_cm": 85, "current_weighted_mean_free_path_300K_nm": 31, "drude_lifetime_300K_fs": 44, "electronic_thermal_conductivity_by_wiedemann_franz_300K_W_per_m_K": 22, "plasma_energy_eV": 1.8, "plasma_energy_by_axis_eV": {"a": 2.1, "c": 1.2}, "root_mean_square_fermi_speed_1e6_m_per_s": 0.47, "states_of_both_spins_at_fermi_level_per_eV_per_atom": 0.13, "electron_phonon_coupling_lambda": 0.09, "transport_electron_phonon_coupling": 0.1, "phonon_energy_below_which_half_of_the_transport_coupling_lies_meV": 14, "phonon_energy_below_which_half_of_the_resistivity_at_77K_lies_meV": 13}, "ground_state": {"method": "r²SCAN", "program": "our DFT code", "energy_above_hull_meV_per_atom": 12, "magnetic_order_without_4f_moments": "none"}, "notes_on_the_results": {"notes": ["In μΩ cm, the resistivity is 1207 times the transport coupling, λ_tr, over the square of the plasma energy in eV, times 0.97 for how fully 300 K excites the phonons, and times 0.97 for the rest: the current favours the states that scatter least, and the bands change within kT of the Fermi level. The rise with temperature and the value at 77 K are by Ziman's formula, which at 77 K lay 10 to 80% above the full Boltzmann equation in our tests.", "The wire is a square one along a, the best of three directions at right angles, whose walls scatter every electron diffusely. Wires in other directions may differ: in our two tests on cubic metals, they gave up to 7% more in NiAl, and about twice as much in ReO₃.", "The mean free path isn't scaled to the converged plasma energy, and its convergence with the mesh for the Fermi surface wasn't checked. With an eighth of the points on the mesh for the Fermi surface, the resistivity comes out 4% lower, and changes by up to 5% along single directions, and the wire's differs by 2%. The full mesh's density of states is within 3% of the converged one. The phonons' own mesh wasn't refined. At q = (0.5, 0, 0) and q = (0.5, 0, 0.5) in the reciprocal axes of the cell that is given, where a distortion would double the primitive cell, the phonons are merely interpolated, so an instability there could be missed.", "The remaining notes are on the crystal's structure and ground state.", "The crystal lies 12 meV per atom above another structure of this formula, one built by analogy with a form of SmAuSn, in space group F-43m."]}, "run_times": {"this_property": ["Our DFT code, r²SCAN single point, 2 runs (6 atoms): 9 s (75 k-points) and 31 s (847 k-points) on 4 vCPUs (Intel Xeon).", "Our DFT code, r²SCAN relaxation (6 atoms, 320 k-points, 2 steps): 20 s on 4 vCPUs (Intel Xeon).", "Our DFT code, r²SCAN DFPT electron–phonon coupling with its ground state, Boltzmann resistivity and Eliashberg equations (6 atoms, 144 k-points, 18-point q-mesh, 3,888-point fine k- and q-mesh): 46 min on 16 vCPUs (Intel Xeon).", "Together these used 12 vCPU-hours."]}}